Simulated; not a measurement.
{"formula": "Hf2Cr3Si", "space_group": "P6_3/mmc", "property": "magnetic ground state among collinear orders", "method": {"name": "r²SCAN", "program": "dft", "known_error": "On metals of V to Ni other than oxides and halides in our tests, it told rightly whether a magnet has a net moment or is an antiferromagnet in 82 of 96, made strong magnets' net moments 14% too large on average, and gave moments to 13 of 22 that have no magnetic order. Its competing phases and elements may have used any of our builds. Put on one zero, their energies agreed within 0.13 meV per atom in nine of ten, but about one magnetic run in fifty ended in another state."}, "notes": ["The moments are spins alone, and a site's is that within a sphere whose radius is about 0.4 of its atom's shortest bond.", "The values with spin–orbit coupling rest on a further run, with no atom moved and the spins started along c. All the others leave it out.", "r²SCAN puts the magnetic metals Cr, Fe and Co too low in energy beside many of their compounds, so one that has been made can seem unstable, most of all where that element is among its competing phases.", "Plain r²SCAN's moments in the antiferromagnetic metals that we tested were about right where the measured ones are large, but 1 to 2 μB too high where those are about 2 μB or less. Plain r²SCAN also gives moments, small or large, to many metals that have no magnetic order."], "caution": "Some of these results are doubtful; see the notes after them.", "values": {"magnetic_order": "antiferromagnetic", "kind_of_order_is_decided_in_this_method": true, "net_moment_μB_per_formula_unit": 0.0, "site_moments_μB": {"Cr": [1.81, -1.81, 1.07, -1.07]}, "with_spin_orbit": {"sizes_of_spin_moments_μB": {"Cr": {"from": 1.07, "to": 1.8}}}, "without_it_on_the_same_k_points": {"sizes_of_spin_moments_μB": {"Cr": {"from": 1.07, "to": 1.8}}}, "list_of_orders": [{"order": "the ground state's order (spins opposed in 2/3 of the Cr–Cr pairs at 2.38 Å, 2/3 at 4.29 Å and 1/3 at 4.38 Å)", "energy_meV_per_magnetic_atom": -8.9}, {"order": "spins opposed in all of the Cr–Cr pairs at 2.38 Å, all at 4.29 Å and none at 4.38 Å (1.2 μB on only 2/3 of the Cr)", "energy_meV_per_magnetic_atom": -8.6}, {"order": "spins opposed in 2/3 of the Cr–Cr pairs at 2.38 Å, 2/3 at 4.29 Å and 2/3 at 4.38 Å (0.5 to 1.1 μB on Cr)", "energy_meV_per_magnetic_atom": -3.6}, {"order": "spins opposed in all of the Cr–Cr pairs at 2.38 Å, none at 4.29 Å and none at 4.38 Å (0.6 μB on only 2/3 of the Cr)", "energy_meV_per_magnetic_atom": -0.7}, {"order": "no moments", "energy_meV_per_magnetic_atom": 0}]}, "structure": {"cell": {"a": 5.03, "c": 8.219}, "sites": [["Hf", "4f", "1/3", "2/3", 0.0646], ["Cr", "6h", 0.8265, 0.653, 0.25], ["Si", "2a", 0, 0, 0]], "relaxed_in": "r²SCAN", "starting_structure": "a calculated one from the Materials Project"}, "ground_state": {"method": "r²SCAN", "program": "dft", "energy_above_hull_meV_per_atom": 171}, "notes_on_the_results": {"notes": ["By their coarse meshes of k-points, the list's energies can be several meV off.", "Spins are opposed in 2/3 of the Cr–Cr pairs at 2.41 Å and in 2/3 at 2.62 Å. The spins form alternating (111) layers, 1.2 Å apart.", "This is the lowest state found from 21 collinear starts. The list's distances and energies, per Cr, are from rougher runs with fewer k-points, on the structure relaxed from parallel spins. With the two compared states relaxed and with the full k-points, this state lies 20 meV per Cr below the state without moments.", "In its magnetic order, a distortion shifts atoms by up to 0.02 Å, which is averaged out in the structure that is given."]}}